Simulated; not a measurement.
{"formula": "Li3Nd2(BO3)3", "space_group": "P2_1/c", "property": "orbital make-up of the electronic states", "method": {"name": "r²SCAN, with Löwdin's projections of the states", "program": "our DFT code", "known_error": "In our tests on 61 crystals, our DFT code and VASP agreed within 0.05 eV on a centre and 1 point on a share nine times in ten, but another choice of orbitals often changes a share by 10 to 60% of itself, and typically moves a centre by 0.1 eV, or by 0.3 for an early metal's d and 0.7 for a metal's p."}, "notes": ["Our DFT code projects the states on free atoms' orbitals, made orthogonal by Löwdin's method, and our own script averages over energy, so counts and shares are approximate.", "A shell's centre is the mean energy of the middle 80% of its filled states, over all its element's atoms, and its marks are the means around their 10% and 90% points. Its count includes its share of the bonds, so a formally empty shell has one too.", "What a shell has below the lowest energy that is counted, as in the 2s bands of N, O and F, is left out, so its count can be short.", "Energies are from the valence-band top, and states are counted down to −12 eV. A shell may have gaps between its marks, so its centre is a mean and needn't be a level. Weight in a distant band can pull a mark far out, and the centre too.", "The shares of the highest filled and the lowest empty state are means over any states that are degenerate with them. Those within 0.3 eV can differ, since a flatter band nearby can outweigh that state.", "The rest of the states lies in shells that aren't named, such as most elements' outer s, or in no orbital, as between the atoms. Most metals' empty p shells aren't projected on, so their neighbours' counts and shares take in part of that weight.", "The d shell of Nd is wide enough to take in part of the neighbours' states, so its weight in the filled states can be too high.", "The remaining notes are on the crystal's structure and ground state.", "Nd is calculated as trivalent, with its 4f electrons held in the core, so their moment and levels are left out. Its PAW file is pslibrary's, regenerated with an added f projector that was set by agreement with VASP.", "The gap in r²SCAN is usually too narrow, but the 4f levels that are left out, above all Pr's and Tb's, can really lie inside a wide gap, and make the real one narrower still."], "values": {"filled_shells": {"Nd 5d": {"electrons_per_atom": 1.1, "centre_eV": -3.01, "lower_mark_eV": -5.5, "upper_mark_eV": -1.0}, "B 2p": {"electrons_per_atom": 1.0, "centre_eV": -4.3, "lower_mark_eV": -5.2, "upper_mark_eV": -2.8}, "O 2p": {"electrons_per_atom": 5.0, "centre_eV": -2.53, "lower_mark_eV": -5.3, "upper_mark_eV": -0.7}}, "shares_within_0.3_eV_of_the_valence_band_top_percent": {"O 2p": 97, "Nd 5d": 2, "the rest": 1}, "shares_within_0.3_eV_of_the_conduction_band_bottom_percent": {"Nd 5d": 83, "O 2p": 9, "B 2p": 5, "the rest": 4}, "shares_of_the_highest_filled_state_percent": {"O 2p": 98, "Nd 5d": 1, "the rest": 1}, "shares_of_the_lowest_empty_state_percent": {"Nd 5d": 84, "O 2p": 7, "B 2p": 3, "the rest": 5}}, "structure": {"cell": {"a": 5.773, "b": 14.114, "c": 9.341, "beta": 113.05}, "sites": [["Li", "4e", 0.0515, 0.1113, 0.2088], ["Li", "4e", 0.4236, 0.6657, 0.4953], ["Li", "4e", 0.4174, 0.2151, 0.2094], ["Nd", "4e", 0.0587, 0.6641, 0.6922], ["Nd", "4e", 0.3467, 0.0027, 0.6595], ["B", "4e", 0.1134, 0.6768, 0.0176], ["B", "4e", 0.2634, 0.0146, 0.0136], ["B", "4e", 0.3841, 0.1636, 0.4715], ["O", "4e", 0.045, 0.5945, 0.9311], ["O", "4e", 0.0922, 0.7376, 0.4447], ["O", "4e", 0.1542, 0.0068, 0.8539], ["O", "4e", 0.212, 0.6694, 0.1776], ["O", "4e", 0.3102, 0.1025, 0.0815], ["O", "4e", 0.3205, 0.2426, 0.3786], ["O", "4e", 0.3247, 0.5655, 0.6052], ["O", "4e", 0.3346, 0.0745, 0.4064], ["O", "4e", 0.4939, 0.169, 0.6313]], "relaxed_in": "r²SCAN", "starting_structure": "a measured one from the Crystallography Open Database"}, "ground_state": {"method": "r²SCAN", "program": "our DFT code", "energy_above_hull_meV_per_atom": 0, "magnetic_order_without_4f_moments": "none"}, "run_times": {"this_property": ["Our DFT code, r²SCAN single point with density of states (68 atoms, 45 k-points, 280-point k-mesh for the density of states): 4.2 min on 16 vCPUs (AMD EPYC)."]}}